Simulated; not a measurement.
{"material": "amorphous Sb₅Se₉₅", "nominal_atomic_percent": {"Sb": 5.0, "Se": 95.0}, "how_its_cells_were_made": "A learned potential (a NEP) cooled 6 melts of about 99 atoms (starting temperature 1200 K) at 0.7 K/ps, under 0.3 GPa, and another, PET-MAD, annealed them. VASP, in r²SCAN+rVV10 without spin, then relaxed each glass's atoms and volume at 0 K. The melts were cooled under a load, which was chosen to bring six trial glasses near their measured densities. So fast a quench leaves more disorder than a real glass has, and the composition may really crystallise or unmix.", "cell": "Number 2 of 6. One cell's values scatter about the glass's.", "atoms_in_the_cell": {"Sb": 6, "Se": 95}, "structure": {"method": "A learned potential's quench, last relaxed in r²SCAN+rVV10 by our DFT code.", "cubic_cell_side_angstrom": 14.63, "positions_angstrom": {"Sb": [[11.28, 2.69, 2.69], [5.61, 10.96, 11.72], [3.23, 4.35, 14.17], [10.05, 14.63, 10.45], [4.88, 13.87, 14.05], [7.29, 12.68, 7.22]], "Se": [[9.45, 0.55, 1.1], [9.87, 6.73, 8.57], [6.83, 4.84, 5.4], [14.6, 7.76, 4.21], [3.36, 7.92, 12.83], [12.4, 10.25, 2.62], [6.85, 5.74, 2.25], [14.18, 0.88, 7.81], [14.19, 11.19, 11.42], [7.57, 6.32, 8.64], [13.6, 4.33, 10.16], [0.74, 5.5, 9.23], [13.41, 0.32, 13.94], [2.57, 4.73, 10.61], [12.57, 5.92, 11.55], [11.58, 9.76, 0.49], [1.28, 12.44, 6.27], [5.13, 8.62, 3.7], [13.72, 8.9, 11.19], [10.74, 3.61, 6.39], [14.01, 9.46, 7.49], [12.32, 8.11, 3.61], [11.97, 1.69, 12.68], [3.24, 1.4, 6.1], [8.08, 11.7, 11.26], [2.54, 8.22, 0.39], [11.02, 3.84, 0.38], [9.0, 8.65, 2.75], [9.04, 6.52, 1.73], [9.26, 10.1, 0.94], [5.28, 7.37, 1.64], [5.41, 6.71, 12.94], [0.09, 11.65, 4.39], [5.62, 14.54, 1.92], [14.3, 13.14, 7.79], [3.94, 12.11, 3.47], [13.54, 1.28, 2.35], [6.0, 3.28, 11.86], [13.92, 5.85, 13.57], [10.4, 7.75, 6.49], [11.32, 14.56, 6.47], [4.39, 3.49, 1.99], [12.09, 12.04, 12.12], [4.48, 0.72, 7.97], [10.28, 13.3, 8.19], [2.58, 12.92, 10.37], [12.17, 5.91, 0.49], [4.15, 5.63, 9.18], [2.94, 8.96, 6.61], [10.59, 13.84, 2.66], [5.1, 9.84, 6.64], [0.93, 1.59, 11.29], [1.29, 13.89, 12.03], [13.64, 3.48, 5.38], [12.45, 0.94, 10.46], [0.75, 13.06, 2.61], [7.22, 4.21, 7.65], [4.73, 12.2, 6.73], [0.98, 3.04, 14.5], [12.39, 12.81, 14.29], [10.16, 10.05, 6.72], [8.93, 13.51, 14.03], [6.75, 0.87, 7.44], [13.92, 1.16, 4.63], [2.77, 1.95, 2.7], [7.14, 8.36, 13.4], [13.11, 4.57, 3.46], [8.67, 9.68, 10.16], [7.2, 14.56, 12.9], [4.86, 13.35, 10.85], [1.65, 6.15, 1.08], [5.8, 10.81, 3.06], [12.49, 8.93, 9.16], [4.93, 6.2, 5.76], [9.12, 12.33, 3.74], [8.04, 10.35, 5.73], [3.06, 5.03, 4.98], [2.48, 11.91, 1.52], [1.48, 1.49, 9.06], [2.04, 1.09, 0.64], [2.45, 8.9, 8.94], [14.49, 7.32, 6.47], [8.87, 4.96, 12.13], [8.9, 2.2, 9.57], [2.41, 3.56, 6.67], [6.39, 2.04, 1.52], [4.26, 2.16, 12.89], [7.82, 3.41, 13.48], [9.02, 8.27, 12.01], [4.4, 7.91, 9.75], [10.02, 4.76, 4.6], [5.53, 11.34, 14.27], [7.83, 13.93, 4.99], [10.33, 3.7, 10.72], [9.69, 1.42, 5.73]]}}, "density": {"method": "The volume that VASP's r²SCAN+rVV10 gave after the learned potential's quench.", "known_error": "It was about 4% under the measured density in 32 chalcogenide glasses and films.", "g_per_cm3": 4.37}, "thermal_conductivity": {"method": "Calculated by the harmonic theory of Allen and Feldman, in r²SCAN+rVV10 without spin, by our plane-wave PAW DFT code. That relaxed the cell's atoms again at its volume, to 0.003 eV/Å, and found its force constants by perturbation theory, at 300 eV and Γ. They were interpolated to 4×4×4 wavevectors, with the long-ranged forces of the Born charges. A mode's diffusivity sums its couplings to the others by the heat flux, and we gave that sum's delta function a Gaussian's standard deviation of 0.33 meV, which is four spacings of the lower half of the modes. The modes have Bose–Einstein statistics, and the structure is frozen at every temperature. Anharmonicity, the long free paths of sound waves, any electrons' heat and a film's interfaces are left out.", "known_error": "It usually reads low, and it failed its check on changes. For about 35 chalcogenide glasses and films at room temperature, it gave a median of about 0.75 of the measured value, and 0.6 to 1.15 for eight in ten. Most bulk selenides read about 0.7, as did Ge₂Sb₂Te₅, the best-measured film, while one laboratory's films and two Te-rich glasses mostly read high. It followed the changes among bulk Ge–Ga–Se glasses, but among like tellurides it did worse than assuming none. Other temperatures are unchecked, and many such glasses soften or crystallise below 600 K.", "at_300_k_w_per_m_k": 0.133, "along_x_y_and_z_at_300_k_w_per_m_k": [0.129, 0.138, 0.131], "by_temperature_w_per_m_k": {"100 K": 0.124, "150 K": 0.129, "200 K": 0.131, "250 K": 0.132, "300 K": 0.133, "400 K": 0.133, "500 K": 0.133, "600 K": 0.134}}, "dielectric_response": {"method": "Perturbation theory in r²SCAN+rVV10 by our DFT code, on one shifted k-point, with the ions' part from the harmonic modes at Γ. One soft mode can dominate that part in a cell.", "known_error": "These weren't checked against measurements, and defect levels in a quenched cell's gap can inflate them. In 99 chalcogenide cells the electronic constant was a median 6% above that of a method in VASP, and the static one 9%. In this cell, the program warned that the k-points may be too few for this response.", "electronic_dielectric_constant": 8.47, "static_dielectric_constant": 12.2, "mean_born_charges_e": {"Sb": 2.67, "Se": -0.17}}, "run_times": ["r²SCAN+rVV10 relaxation, perturbation theory with a field and Allen–Feldman sums in our DFT code (101 atoms): 1,255 s on 16 vCPUs (AMD EPYC)."]}